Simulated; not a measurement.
{"formula": "La6SbAs3P2", "space_group": "C2/m", "property": "relaxed structure and formation energy", "method": {"name": "r²SCAN+rVV10", "program": "dft"}, "notes": ["A learned potential took the relaxation's first steps, and DFT finished it. No distortion of lower symmetry was looked for, except any that an order of spins or orbitals brings, so the crystal may be unstable against one.", "The values with spin–orbit coupling rest on a further run, with no atom moved. All the others leave it out.", "The hull is built from a list of measured and predicted phases of these elements, in the same method. Most of those were relaxed by a learned potential and then loosely by DFT, which in a few left the potential's cell as it was.", "A label such as La1 counts that element's sites, in the structure's order.", "Our list of phases has no other structure of this formula, so none was compared."], "caution": "Some of these results are doubtful; see the notes after them.", "structure": {"cell": {"a": 19.084, "b": 4.376, "c": 8.775, "beta": 103.19}, "sites": [["La", "4i", 0.1687, 0, 0.5803], ["La", "4i", 0.1714, 0, 0.0903], ["La", "4i", 0.4979, 0, 0.7378], ["Sb", "2a", 0, 0, 0], ["As", "2c", 0, 0, 0.5], ["As", "4i", 0.3344, 0, 0.1684], ["P", "4i", 0.332, 0, 0.6643]], "relaxed_in": "r²SCAN+rVV10", "before_relaxation": {"source": "a calculated one from the Alexandria database", "space_group": "C2/m", "cell": {"a": 19.114, "b": 4.383, "c": 8.793, "beta": 103.19}, "sites": [["La", "4i", 0.169, 0, 0.5797], ["La", "4i", 0.1716, 0, 0.091], ["La", "4i", 0.4975, 0, 0.7373], ["Sb", "2a", 0, 0, 0], ["As", "2c", 0, 0, 0.5], ["As", "4i", 0.3346, 0, 0.1685], ["P", "4i", 0.332, 0, 0.6643]]}}, "values": {"formation_energy_eV_per_atom": -1.752, "energy_above_hull_meV_per_atom": 25, "cohesive_energy_eV_per_atom": 5.46, "band_gap_eV": 0.0, "states_at_fermi_level_per_eV_per_atom": 0.04, "unenhanced_sommerfeld_coefficient_mJ_per_K2_per_mol_of_atoms": 0.09, "density_g_per_cm3": 5.78, "volume_Å3_per_atom": 29.73, "magnetic_order": "none", "formation_energy_with_spin_orbit_eV_per_atom": -1.756, "band_gap_with_spin_orbit_eV": 0.0, "states_at_fermi_level_with_spin_orbit_per_eV_per_atom": 0.05, "dimensions_of_bonding": 3, "is_polar": false, "nearest_neighbours_Å": {"La–As": 3.03, "La–P": 3.03, "La–Sb": 3.17}, "neighbours": {"La1": "3 P (1 at 3.03 and 2 at 3.06 Å) and 3 As (2 at 3.12 and 1 at 3.13 Å) [LaP₃As₃ octahedron]", "La2": "3 As (1 at 3.03 and 2 at 3.14 Å), 2 P at 3.08 Å and 1 Sb at 3.18 Å", "La3": "3 As (2 at 3.03 and 1 at 3.12 Å), 1 P at 3.08 Å and 2 Sb at 3.17 Å [LaAs₃P, with angles of 90, 92 and 177°]", "Sb": "6 La (4 at 3.17 and 2 at 3.18 Å) [octahedron]", "As1": "6 La (4 at 3.03 and 2 at 3.13 Å)", "As2": "6 La (1 at 3.03, 3 at 3.12 and 2 at 3.14 Å)", "P": "6 La (1 at 3.03, 2 at 3.06 and 3 at 3.08 Å)"}, "lowest_mixture_of_other_formulas": [{"formula": "LaAs", "space_group": "Fm-3m", "share_of_atoms": 0.5, "formation_energy_eV_per_atom": -1.834, "structure_is_from": "the Materials Project"}, {"formula": "LaP", "space_group": "Fm-3m", "share_of_atoms": 0.333, "formation_energy_eV_per_atom": -1.819, "structure_is_from": "the Materials Project"}, {"formula": "LaSb", "space_group": "Fm-3m", "share_of_atoms": 0.167, "formation_energy_eV_per_atom": -1.52, "structure_is_from": "the Materials Project"}], "energy_above_that_mixture_meV_per_atom": 25}, "notes_on_the_results": {"notes": ["The states at the Fermi level are averaged over about 0.1 eV. Its bands overlap so little that this average may be what gives it most of them, so they and the Sommerfeld coefficient are only rough.", "Through its 3 As and 3 P, La1 shares edges with 12 La, and corners with 6 La (La–P/As–La 177 to 180°). Through its 3 As and 2 P, La2 shares edges with 8 La, and corners with 9 La (La–P/As–La 92 to 179°). Through its 3 As and 1 P, La3 shares edges with 5 La, and corners with 10 La (La–As/P–La 92 to 180°). That count leaves out Sb.", "The formation energy is relative to double hcp La, rhombohedral Sb, grey As and black P (measured enthalpies usually start from red P or else from white P, which lies higher).", "No lower state came from starting with parallel spins.", "It has no gap, as the valence and conduction bands overlap, by at least 0.15 eV.", "With spin–orbit coupling it has no gap, as the valence and conduction bands overlap by at least 0.25 eV. Without it there is none, as they overlap by at least 0.15 eV. The two overlaps come from different k-points, so a change in them needn't all be the coupling's.", "Its bands, in r²SCAN+rVV10, touch or overlap only slightly, and that functional can close a real gap."], "on_the_method": {"known_error": "On compounds with a large volume per atom in our tests, it missed measured formation enthalpies by 0.06 eV per atom and volumes by 1.7% on average. Its competing phases and elements may have used any of our builds. Put on one zero, their energies agreed within 0.13 meV per atom in nine of ten, but about one magnetic run in fifty ended in another state."}}, "run_times": {"relaxation_and_ground_state": ["The learned potential PET-MAD, first guess at the structure, which DFT may not use (12 atoms): 13 s on 4 vCPUs (AMD EPYC).", "r²SCAN+rVV10 single point (12 atoms, 36 k-points, spin-polarised): 19 s on 4 vCPUs (AMD EPYC).", "r²SCAN+rVV10 single point, 4 runs (12 atoms): from 9 s (96 k-points, light settings) to 17 s (288 k-points) on 16 vCPUs (AMD EPYC), summing to 52 s.", "r²SCAN+rVV10 relaxation (12 atoms, 120 k-points, 5 steps): 15 s on 16 vCPUs (AMD EPYC).", "r²SCAN+rVV10 single point with band energies, 2 runs (12 atoms, 144 k-points): 12 s (bands at 17 k-points) and 28 s (bands at 204 k-points) on 16 vCPUs (AMD EPYC).", "r²SCAN+rVV10 single point with density of states (12 atoms, 64 k-points, 512-point k-mesh for the density of states): 20 s on 16 vCPUs (AMD EPYC).", "r²SCAN+rVV10+SOC single point with density of states (12 atoms, 64 k-points, 512-point k-mesh for the density of states): 82 s on 16 vCPUs (AMD EPYC).", "r²SCAN+rVV10+SOC single point with band energies (12 atoms, 64 k-points, bands at 11 k-points): 25 s on 16 vCPUs (AMD EPYC).", "Together these used 65 vCPU-minutes."]}}